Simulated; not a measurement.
{"formula": "Li7NbO6", "space_group": "R3", "property": "point defect", "of": {"defect": "Cl on O's site", "site": ["O", "9b", 0.0549, 0.3531, 0.932]}, "method": {"name": "r²SCAN supercell at one k-point, searched from several starting structures in PBEsol, relaxed in VASP, given its energies by single points in our DFT code, corrected for its size, and set against HSE06's band edges", "program": "VASP 6.6.1 for the supercells' structures, with our DFT code for their energies, our DFT code for the band edges and the permittivity, and pydefect 0.10.1 for the correction", "known_error": "Twenty donors' levels were 0.15 eV from measured ones on average, but the seven deeper than 0.1 eV were 0.4 off and the worst 1.4; formation energies were 0.5 eV off for Schottky and Frenkel pairs, nearly all in halides, and a like calculation of neutral oxygen vacancies was 0.8 eV off. All those tests but the oxygen vacancies' had VASP's energies for the supercells, and not our DFT code's. The cells weren't relaxed again in our DFT code, which would usually change the energies only slightly. A capture's relaxation and emission peak are more sensitive to that."}, "notes": ["Charges from +1 to −1 were calculated, in a supercell of 84 atoms whose images lie 9.7 Å apart. There, at one mean-value k-point, away from Γ, VASP relaxed eleven defect structures with PBEsol, and then, with r²SCAN, the best at each charge that the defect held. A relaxation stops, often at its first step in the second functional, once it is predicted to gain under 4 meV more in the first or 8 meV in the second, and that gain is counted. One that runs out of steps may have up to 50 meV left. The size correction (after Kumagai and Oba) uses a static permittivity of 12.5 to 15.8 by axis. Of two sites it is on the one that is lowest at a charge of +1, by 0.05 eV in PBEsol. Its other charges were started only there, and on another site its levels may differ.", "The remaining notes are on the crystal's structure and ground state.", "In a wide-gap oxide of Ti, V, Nb, Ta, Mo or W, the gap in r²SCAN is typically 0 to 15% below the measured edge of absorption, by our tests."], "caution": "Some of these results are doubtful; see the notes after them.", "structure": {"cell": {"a": 5.516, "c": 14.576}, "sites": [["Li", "3a", 0, 0, 0], ["Li", "9b", 0.0065, 0.3886, 0.4619], ["Li", "9b", 0.0151, 0.7278, 0.5645], ["Nb", "3a", 0, 0, 0.3477], ["O", "9b", 0.0486, 0.6771, 0.095], ["O", "9b", 0.0549, 0.3531, 0.932]], "relaxed_in": "r²SCAN", "starting_structure": "a calculated one from the Materials Project"}, "values": {"host_band_gap_eV": 5.36, "stable_charges": [1, 0], "further_charges_may_be_stable": true, "transition_levels": [{"charges": "+1/0", "above_valence_band_eV": 4.59, "below_conduction_band_eV": 0.77}], "formation_energy_with_fermi_level_at_valence_band_top_eV": {"+1": -2.18, "0": 2.42, "-1": 8.54}, "formation_energy_with_fermi_level_in_mid_gap_eV": 0.5, "growth_for_these_energies": {"favours_the_defect": "most", "chemical_potentials_from_elements_at_0_K_eV": {"Cl": -3.55, "O": -4.77}, "in_equilibrium_with": ["the phases into which the crystal would decompose, in its place", "solid Li₂O from the Materials Project", "solid Li₈Nb₂O₉ from the Materials Project", "solid LiCl from the Materials Project", "solid LiNbO₂ from the Materials Project"]}, "unpaired_electrons": {"+1": 0, "0": 1}, "capture_of_a_carrier": {"charge_before": 0, "captures": "hole", "zero_phonon_line_eV": 4.59, "relaxation_energy_eV": 1.04, "mean_phonon_energy_meV": 83, "huang_rhys_factor": 12.5, "classical_barrier_to_nonradiative_capture_eV": 3.04, "emission_peak_if_radiative_eV": 3.55, "emission_width_at_300_K_eV": 0.72}}, "ground_state": {"method": "r²SCAN", "program": "our DFT code", "energy_above_hull_meV_per_atom": 39, "magnetic_order": "none"}, "notes_on_the_results": {"notes": ["The perfect crystal gains by a distortion that a defect or a carrier set off in another calculation, so it is probably unstable at 0 K, and these numbers are for the undistorted form.", "Aligned by the mean electrostatic potential, HSE06's valence-band top lies 0.77 eV below r²SCAN's, and its conduction-band bottom 0.41 eV above r²SCAN's, whose gap is 4.19 eV with the supercell's settings. Unless it is said below, a deep level stays put while those edges move, so its depth changes by that edge's shift.", "The formation energies and levels are from single points in our DFT code with r²SCAN, at the same k-point, on the structures that VASP relaxed: the perfect cell's and the defect's at charges of +1, 0 and −1. The elements' energies are our DFT code's too, as the chemical potentials are. The structures, the spins, the orbitals that decide which states count and the relaxation that follows a capture are VASP's. So are r²SCAN's own gap and band edges above, and the energy by which the perfect crystal traps a carrier, which therefore compares only roughly with the energies here.", "At a charge of +1, it has 5 Li at 2.14 to 2.38 Å and 1 Nb at 2.58 Å, where O had 5 Li at 1.94 to 2.07 Å and 1 Nb at 2.03 Å, and lies 0.3 Å off the site. At a charge of 0, with one unpaired electron and 84% of the atoms' spin on one Nb, it has 5 Li at 2.12 to 2.35 Å and 1 Nb at 2.54 Å, where O had 5 Li at 1.94 to 2.07 Å and 1 Nb at 2.03 Å, and lies 0.4 Å off the site.", "These energies put the crystal 39 meV per atom above its competing phases of other formulas, so it is taken as level with them, which narrows the chemical potentials' range or fixes them.", "At a charge of 0 the defect can capture a hole from the valence-band top, which frees 4.59 eV. The atoms then move, by 1.4 amu^½ Å in mass-weighted distance, and give 1.04 eV to phonons, so the emission peaks at 3.55 eV. Of that relaxation, 0.42 eV is the correction for the cell's size, mostly for the ions' polarisation beyond it. The motion and its forces are only those within the cell. By the forces that set off that motion, the phonons' mean energy is 83 meV, and so the Huang–Rhys factor is 13. That makes the band 0.69 eV wide at half its height in the cold, and 0.72 eV at 300 K. The two states' parabolas cross 3.0 eV up, which is the classical barrier to capture without light. Any error in HSE06's gap passes into these energies. Stiff modes rule the phonons' mean energy, so the Huang–Rhys factor is a lower bound. The hole is taken from its band's edge, though by this method it first traps itself in this crystal, by 0.87 eV, which would lower the zero-phonon line by as much. In our tests in GaN, this method's emission peaks were 0.15 to 0.9 eV too low.", "At a charge of −1 the extra electrons spread widely from each of the search's usual starting structures that settled in PBEsol, whose conduction band lies too low. A DX centre isn't ruled out.", "Cl₂ and O₂ are taken as no richer than at 1000 K and 1 bar, and all else is at 0 K. With the Fermi level less than 2.18 eV above the valence-band top its energy is below zero, so it would form until it had pushed the Fermi level back.", "At a charge of −1, where it isn't stable, the last carriers may be the band's own, which only so small a cell holds near the defect. Only the nearest neighbours are listed, so longer bonds may be left out. In such a compound of Nb, HSE06's gap may be too wide as well as too narrow, and the levels' depths err with it. The edges' error also passes into the formation energies of charged states, and of those with a shallow or localised carrier."]}, "run_times": {"this_property": ["Our DFT code, r²SCAN single point (14 atoms, 4×4×4 k-mesh): 5 s on 4 vCPUs (Intel Xeon Platinum 8124M).", "Our DFT code, HSE06 single point with band energies (14 atoms, 50 k-points, bands at 4 k-points): 50 s on 16 vCPUs (Intel Xeon).", "Our DFT code, r²SCAN single point with band energies (14 atoms, 196 k-points, bands at 4 k-points): 6 s on 4 vCPUs (AMD EPYC 9R45).", "Our DFT code, r²SCAN DFPT Γ-point phonons, permittivity and Born charges with their ground state (14 atoms, 4×4×4 k-mesh, further k-points of its own for the field's response): 20 s on 16 vCPUs (AMD EPYC).", "pydefect, finite-size charge corrections, 13 runs: 2 s each on 4 vCPUs (AMD EPYC), summing to 26 s.", "Our DFT code, r²SCAN single point, 4 runs (84 atoms, 1 k-point): from 20 s to 70 s (spin-polarised) on 4 vCPUs (Intel Xeon), summing to 2.8 min.", "Its runs, timed or not, include those on the perfect crystal, and any on an element, but not those behind its hull of competing phases."]}}